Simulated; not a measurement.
{"formula": "ScAg2Sb", "space_group": "P4/mmm", "property": "relaxed structure and formation energy", "method": {"name": "r²SCAN", "program": "dft", "known_error": "On compounds other than oxides and halides in our tests, it missed measured formation enthalpies by 0.06 eV per atom and volumes by 1.6% on average. Its competing phases and elements may have used any of our builds. Put on one zero, their energies agreed within 0.13 meV per atom in nine of ten, but about one magnetic run in fifty ended in another state."}, "notes": ["A learned potential took the relaxation's first steps, and DFT finished it. No distortion of lower symmetry was looked for, except any that an order of spins or orbitals brings, so the crystal may be unstable against one.", "The values with spin–orbit coupling rest on a further run, with no atom moved. All the others leave it out.", "The hull is built from a list of measured and predicted phases of these elements, in the same method. Most of those were relaxed by a learned potential and then loosely by DFT, which in a few left the potential's cell as it was.", "In our tests the cohesive energies of 22 transition metals missed by 0.4 eV per atom on average, and a compound carries its elements' errors in proportion.", "The states at the Fermi level are averaged over about 0.1 eV.", "The formation energy is relative to hcp Sc (ferromagnetic in r²SCAN, unlike the real metal; the moments lower that metal by about 40 meV per Sc atom), fcc Ag and rhombohedral Sb.", "Our list of phases has no other structure of this formula, so none was compared."], "structure": {"cell": {"a": 4.108, "c": 4.803}, "sites": [["Sc", "1a", 0, 0, 0], ["Ag", "2e", 0, 0.5, 0.5], ["Sb", "1c", 0.5, 0.5, 0]], "relaxed_in": "r²SCAN", "before_relaxation": {"source": "a calculated one from the Alexandria database", "space_group": "P4/mmm", "cell": {"a": 4.137, "c": 4.815}, "sites": [["Sc", "1a", 0, 0, 0], ["Ag", "2e", 0, 0.5, 0.5], ["Sb", "1c", 0.5, 0.5, 0]]}}, "values": {"formation_energy_eV_per_atom": -0.395, "energy_above_hull_meV_per_atom": 165, "cohesive_energy_eV_per_atom": 3.47, "band_gap_eV": 0.0, "states_at_fermi_level_per_eV_per_atom": 0.28, "unenhanced_sommerfeld_coefficient_mJ_per_K2_per_mol_of_atoms": 0.66, "density_g_per_cm3": 7.83, "volume_Å3_per_atom": 20.26, "magnetic_order": "none", "formation_energy_with_spin_orbit_eV_per_atom": -0.394, "band_gap_with_spin_orbit_eV": 0.0, "states_at_fermi_level_with_spin_orbit_per_eV_per_atom": 0.28, "dimensions_of_bonding": 3, "is_polar": false, "nearest_neighbours_Å": {"Ag–Ag": 2.9, "Sc–Sb": 2.9}, "neighbours": {"Sc": "4 Sb at 2.90 Å and 8 Ag at 3.16 Å [cuboctahedron]", "Ag": "4 Ag at 2.90 Å, 4 Sc at 3.16 Å and 4 Sb at 3.16 Å [cuboctahedron]", "Sb": "4 Sc at 2.90 Å and 8 Ag at 3.16 Å [cuboctahedron]"}, "lowest_mixture_of_other_formulas": [{"formula": "ScSb", "space_group": "Fm-3m", "share_of_atoms": 0.5, "formation_energy_eV_per_atom": -1.121, "structure_is_from": "the Materials Project"}, {"formula": "Ag", "share_of_atoms": 0.5}], "energy_above_that_mixture_meV_per_atom": 165}, "notes_on_the_results": {"notes": ["No lower state came from starting with parallel spins.", "Its electrons could fill whole bands, but these overlap the next by at least 0.97 eV."]}, "run_times": {"relaxation_and_ground_state": ["The learned potential PET-MAD, first guess at the structure, which DFT may not use (4 atoms): 14 s on 4 vCPUs (AMD EPYC).", "r²SCAN single point, 4 runs (4 atoms): from 7 s (108 k-points, spin-polarised) to 12 s (360 k-points, spin-polarised, light settings) on 4 vCPUs (Intel Xeon), summing to 36 s.", "r²SCAN relaxation (4 atoms, 490 k-points, 6 steps): 12 s on 4 vCPUs (Intel Xeon).", "r²SCAN relaxation (4 atoms, 2,592 k-points, 5 steps): 15 s on 16 vCPUs (Intel Xeon).", "r²SCAN single point with band energies (4 atoms, 512 k-points, bands at 258 k-points): 16 s on 4 vCPUs (Intel Xeon).", "r²SCAN single point with density of states (4 atoms, 1,728 k-points): 23 s on 4 vCPUs (Intel Xeon).", "r²SCAN+SOC single point with density of states (4 atoms, 1,728 k-points): 26 s on 16 vCPUs (Intel Xeon).", "Together these used 18 vCPU-minutes."]}}